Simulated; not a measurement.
{"formula": "Ti2Pd2InBi", "space_group": "I-42d", "property": "band gap", "method": {"name": "HSE06, without phonons or spin–orbit coupling, but for the values that name the coupling", "program": "dft", "known_error": "In our tests on nine compounds of Pd, Pt or Ir without moments, none an oxide, fluoride or chloride, HSE06 missed the measured gap by 0.3 eV on average, either way."}, "notes": ["The change that spin–orbit coupling makes to the gap is from HSE06 made self-consistent with it."], "values": {"band_gap_eV": 0.65, "gap_type": "direct", "valence_top_at": "Γ", "conduction_bottom_at": "Γ", "least_direct_gap_eV": 0.65, "band_gap_with_spin_orbit_eV": 0.62, "least_direct_gap_with_spin_orbit_eV": 0.62}, "structure": {"cell": {"a": 6.236, "c": 12.52}, "sites": [["Ti", "8c", 0, 0, 0.2439], ["Pd", "8d", 0.2456, 0.25, 0.125], ["In", "4a", 0, 0, 0], ["Bi", "4b", 0, 0, 0.5]], "relaxed_in": "r²SCAN", "starting_structure": "a calculated one from the Open Quantum Materials Database"}, "ground_state": {"method": "r²SCAN", "program": "dft", "energy_above_hull_meV_per_atom": 31, "band_gap_eV": 0.48, "band_gap_with_spin_orbit_eV": 0.46, "magnetic_order": "none"}, "notes_on_the_results": {"notes": ["The coupling changes the ground state's gap by at most a third, and on average narrows its direct gaps by under a third of the least one, so the bands are taken not to be inverted by it."]}, "run_times": {"this_property": ["HSE06 single point with band energies (12 atoms, 75 k-points, bands at 5 k-points): 46 s on 16 vCPUs (AMD EPYC).", "HSE06+SOC single point with band energies (12 atoms, 75 k-points, bands at 1 k-point): 2.6 min on 32 vCPUs (AMD EPYC).", "Together these used 97 vCPU-minutes."]}}